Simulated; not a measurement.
{"formula": "Mg12In5Bi2", "space_group": "C2/m", "property": "electric field gradients and quadrupole couplings", "method": {"name": "r²SCAN", "program": "dft", "known_error": "In our tests on 74 crystals, 83 quadrupole couplings of various elements lay typically 10% from the measured ones, and within 25% four times in five, though small ones can be far off."}, "notes": ["The gradients are for atoms at rest. Vzz is the tensor's principal value of largest size. A coupling is the size of eQVzz/h, for the isotope's tabulated quadrupole moment Q (Stone, IAEA, INDC(NDS)-0833, 2021, and for Bi arXiv:2503.19488). A site's number counts its element's sites in the structure's order. The gradients are calculated with harder PAW data than usual, which can change the gradients at elements other than Bi by about a tenth.", "Spin–orbit coupling is left out, which can move the gradients at and beside In and Bi. In our tests it moved some heavy elements' by next to nothing, and Bi's in Bi₂Se₃ by over half."], "caution": "Some of these results are doubtful; see the notes after them.", "structure": {"cell": {"a": 14.352, "b": 9.171, "c": 7.055, "beta": 94.32}, "sites": [["Mg", "4i", 0.1347, 0, 0.3832], ["Mg", "4i", 0.4605, 0, 0.234], ["Mg", "8j", 0.1057, 0.2765, 0.097], ["Mg", "8j", 0.1954, 0.2616, 0.6906], ["In", "2a", 0, 0, 0], ["In", "4i", 0.2404, 0, 0.0257], ["In", "4i", 0.3132, 0, 0.6252], ["Bi", "4h", 0, 0.2332, 0.5]], "relaxed_in": "r²SCAN", "starting_structure": "a calculated one from the Alexandria database"}, "values": {"sites": {"Mg1": {"Vzz_1e21_V_per_m2": 0.4, "asymmetry": 0.04, "isotope": "25Mg", "quadrupole_coupling_size_MHz": 1.93, "highest_NQR_line_MHz": 0.578}, "Mg2": {"Vzz_1e21_V_per_m2": -0.43, "asymmetry": 0.58, "isotope": "25Mg", "quadrupole_coupling_size_MHz": 2.07, "highest_NQR_line_MHz": 0.587}, "Mg3": {"Vzz_1e21_V_per_m2": 0.63, "asymmetry": 0.57, "isotope": "25Mg", "quadrupole_coupling_size_MHz": 3.05, "highest_NQR_line_MHz": 0.868}, "Mg4": {"Vzz_1e21_V_per_m2": -0.75, "asymmetry": 0.93, "isotope": "25Mg", "quadrupole_coupling_size_MHz": 3.59, "highest_NQR_line_MHz": 0.961}, "In1": {"Vzz_1e21_V_per_m2": 19.2, "asymmetry": 0.67, "isotope": "115In", "quadrupole_coupling_size_MHz": 359, "highest_NQR_line_MHz": 57.7}, "In2": {"Vzz_1e21_V_per_m2": 5.44, "asymmetry": 0.79, "isotope": "115In", "quadrupole_coupling_size_MHz": 102, "highest_NQR_line_MHz": 16.1}, "In3": {"Vzz_1e21_V_per_m2": 11.0, "asymmetry": 0.1, "isotope": "115In", "quadrupole_coupling_size_MHz": 205, "highest_NQR_line_MHz": 34.2}, "Bi": {"Vzz_1e21_V_per_m2": 17.2, "asymmetry": 0.01, "Vzz_axis": "towards a neighbouring Mg", "isotope": "209Bi", "quadrupole_coupling_size_MHz": 176, "highest_NQR_line_MHz": 29.3}}}, "ground_state": {"method": "r²SCAN", "program": "dft", "energy_above_hull_meV_per_atom": 108, "magnetic_order": "none"}, "notes_on_the_results": {"notes": ["By Löwdin's projections, Bi's p orbital along the axis of Vzz holds 1.42 electrons, and the two across it 1.48 each on average. These counts move charge from anions to cations, so they compare only between sites with like neighbours, and to about 0.03 electron. In our tests an imbalance of under 0.2 electron followed the gradient poorly.", "At Mg1, Mg2, Mg3, Mg4, In1, In2 and In3, a coarser mesh of k-points may change the gradient by up to a quarter, or by 0.04 × 10²¹ V/m² where it is small.", "Where the asymmetry is near 1, Vzz's sign and axis say little."]}, "run_times": {"this_property": ["r²SCAN single point with electric field gradients, 2 runs (19 atoms, 800 eV cutoff): 56 s (192 k-points) and 2.1 min (420 k-points) on 16 vCPUs (Intel Xeon).", "r²SCAN single point (19 atoms, 192 k-points): 42 s on 16 vCPUs (Intel Xeon).", "Together these used 60 vCPU-minutes."]}}